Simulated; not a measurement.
{"formula": "Rb6ZnCoO5", "space_group": "Cm", "property": "band gap", "method": {"name": "HSE06, without phonons or spin–orbit coupling", "program": "dft", "known_error": "In our tests on 44 magnetic insulators of 3d metals, HSE06 missed the measured gap, mostly an edge of absorption, by 0.7 eV on average, and was usually too wide."}, "notes": ["The least direct gap is taken within one spin.", "Coordinates of k are in the reciprocal axes of the conventional cell.", "The remaining notes are on the crystal's structure and ground state.", "r²SCAN+U can choose the wrong magnetic order, or give one to a crystal that really has none."], "caution": "The crystal's structure or ground state is in some doubt; see the notes after the results.", "structure": {"cell": {"a": 7.105, "b": 11.893, "c": 6.874, "beta": 93.78}, "sites": [["Rb", "2a", 0, 0, 0], ["Rb", "2a", 0.2893, 0, 0.6365], ["Rb", "4b", 0.1398, 0.2895, 0.8273], ["Rb", "4b", 0.1435, 0.264, 0.3353], ["Zn", "2a", 0.8337, 0, 0.5229], ["Co", "2a", 0.4281, 0, 0.1487], ["O", "2a", 0.5909, 0, 0.3873], ["O", "4b", 0.3441, 0.136, 0.0573], ["O", "4b", 0.446, 0.3638, 0.6063]], "relaxed_in": "r²SCAN+U (U = 2.3 eV on Co)", "starting_structure": "a calculated one from the Open Quantum Materials Database"}, "values": {"band_gap_eV": 2.27, "gap_type": "between opposite spins", "valence_top_at": "zone-boundary point k = (0, 1, 0.5)", "conduction_bottom_at": "Γ", "least_direct_gap_eV": 2.51, "least_direct_gap_at": "Γ", "sizes_of_the_largest_moments_within_atomic_spheres_μB": {"Co": 2.41, "O": 0.17}}, "ground_state": {"method": "r²SCAN+U", "program": "dft", "energy_above_hull_meV_per_atom": 1, "band_gap_eV": 1.55, "magnetic_order": "ferromagnetic", "kind_of_order_is_decided_in_this_method": false}, "notes_on_the_results": {"notes": ["The valence top is in the minority spin, and the conduction bottom in the other.", "The remaining notes are on the crystal's structure and ground state.", "The magnetic order is undecided, since the lowest states are too close to rank with confidence.", "The gap depends on the order: in r²SCAN+U and on the same k-points, another state, with opposed spins and no net moment, has a gap that is 0.11 eV wider."]}, "run_times": {"this_property": ["HSE06 single point with band energies (13 atoms, 3×3×3 k-mesh, bands at 5 k-points, spin-polarised): 22 s on 16 vCPUs (AMD EPYC)."]}}